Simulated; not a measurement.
{"formula": "Na2V(SO4)F3", "space_group": "P-1", "property": "a calculation that gave no result", "of": {"calculation": "magnetocrystalline anisotropy", "settings": {"functional": "r2SCAN", "self-consistent": false}}, "method": {"name": "magnetocrystalline anisotropy, for the crystal as relaxed in r²SCAN+U (U = 1 eV on V)", "program": "dft"}, "notes": ["The remaining notes are on the crystal's structure and ground state.", "In our tests on oxides, the gap in r²SCAN with a U missed measured ones by 0.5 eV on average, and was about as often too wide as too narrow.", "r²SCAN+U can choose the wrong magnetic order, or give one to a crystal that really has none."], "structure": {"cell": {"a": 6.336, "b": 6.408, "c": 7.411, "alpha": 66, "beta": 89.4, "gamma": 85.65}, "sites": [["Na", "2i", 0.2945, 0.3191, 0.2004], ["Na", "2i", 0.4647, 0.2244, 0.7139], ["V", "1a", 0, 0, 0], ["V", "1g", 0, 0.5, 0.5], ["S", "2i", 0.228, 0.7084, 0.7735], ["O", "2i", 0.0472, 0.7068, 0.6466], ["O", "2i", 0.1276, 0.7335, 0.9508], ["O", "2i", 0.3593, 0.8965, 0.6683], ["O", "2i", 0.355, 0.4885, 0.8491], ["F", "2i", 0.0781, 0.2263, 0.7333], ["F", "2i", 0.2651, 0.0218, 0.1066], ["F", "2i", 0.2871, 0.4956, 0.4231]], "relaxed_in": "r²SCAN+U (U = 1 eV on V)", "starting_structure": "a calculated one from the Materials Cloud three-dimensional crystals database, as copied in the data set Massive Atomic Diversity"}, "ground_state": {"method": "r²SCAN+U", "program": "dft", "energy_above_hull_meV_per_atom": 0, "magnetic_order": "ferrimagnetic"}, "notes_on_the_results": {"notes": ["The anisotropy is not settled, since second variation comes out unstable, and self-consistent runs alone aren't made for an order of so low a symmetry. The finest k-mesh has 75 points, with a smearing of 0.05 eV. An unstable response may be the method's fault, or the calculated collinear order may be no minimum.", "The remaining notes are on the crystal's structure and ground state.", "Its opposed V moments are equal, as in an antiferromagnet, and it counts as ferrimagnetic only because no symmetry relates their sites."]}, "run_times": {"this_calculation": ["r²SCAN single point with force-theorem magnetic anisotropy, stopped by an error, 3 runs (22 atoms, 36 k-points, spin-polarised): 54 s to 2.1 min each on 16 vCPUs (AMD EPYC), summing to 4.2 min.", "r²SCAN single point, 2 runs (22 atoms, spin-polarised): 38 s (36 k-points) and 69 s (75 k-points) on 16 vCPUs (AMD EPYC).", "pymatgen, Ewald sums of magnetic dipoles: 1 s on 4 vCPUs (Intel Xeon).", "Together these used 95 vCPU-minutes."]}}